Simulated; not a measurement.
{"molecule": "SiCl2(OSiMe3)", "what": "The cross section and rate for the ionisation of dichloro(trimethylsiloxo)silicon by electrons, with its polarisability, in the gas", "formula": "C3H9Cl2OSi2", "ligands": {"OSiMe3": "trimethylsiloxo"}, "about": "Each species is calculated as one molecule in vacuum, in its lowest form found. Molecules are chosen to fill series, and some have never been made.", "series": ["The ions of MCl2(OSiMe3), in the gas", "The ions of Si(OSiMe3)X2, in the gas", "The ions of SiCl2X, in the gas"], "method": {"structure": "The lowest form found of the neutral, a doublet, from starts that the learned potential OrbMol-v2 proposed. It was relaxed in ωB97X-D3(BJ), in PySCF.", "cross_section": "The binary-encounter-Bethe (BEB) model of Kim and Rudd (Phys. Rev. A 50, 3954), a formula with no fitted constant, on the binding and kinetic energies of Hartree–Fock orbitals from PySCF 2.15.1. Those are in def2-TZVP. The level with the largest share (94%) of the orbital that ωB97X-D3(BJ)'s ion lacks is moved to ωB97M-V's vertical ionisation energy, as is any that lies above that, and the others keep Hartree–Fock's energies, which are often too deep. The rates depend strongly on those levels, so they're rougher than the peak. It's the total over all the ions that a collision gives, but leaves out excitation followed by autoionisation. Orbitals of like energies are listed together. Atoms beyond Ne have that basis uncontracted, and SBKJC core potentials, after Huo and Kim (Chem. Phys. Lett. 319, 576). Ionisation from those cores is left out.", "on_G₀W₀'s_levels": "The same sum, on ωB97X-D3(BJ)'s orbitals in that basis, with their binding energies from PySCF's G₀W₀ (density-fitted, by analytic continuation), and with no level moved. Each estimates a band of the photoelectron spectrum, without spin–orbit coupling, though beyond about 20 eV a real band often breaks up into satellites. Levels that DFT puts deeper than 40 eV only keep DFT's energies, and are marked so. A level's make-up is Löwdin's, in the free atoms' orbitals. Each spin has levels of its own, which only roughly stand for the ion's multiplets.", "dipole_and_polarisability": "ωB97M-V without its VV10 term, in PySCF, with all electrons in x2c-TZVPPall and diffuse functions. The polarisability is the electronic part alone, from the dipole in small static fields."}, "checks_against_measurements": ["On 13 measured peak cross sections of main-group molecules (etchants, CO2 and halides of Si, Ga, Ge and Sn), BEB on Hartree–Fock's levels is off by a mean of 1.54 Å² (20.6%), and it misses the limits that were set beforehand (20% in values, 50% in their differences, and 85% of those with the right sign). Its mean signed error is -9.8%, and its largest is 3.71 Å². Its differences between related molecules are 38% off, and 10 of the 11 that are clearly not zero have the right sign. On those 13, BEB on G₀W₀'s levels is off by 22.7%, and misses the limits too. On 7 more (alcohols, oxides of nitrogen and C2H2), which are too few to judge, the two are off by 12.5% and 20.6%, or 16.1% and 19.5% with a rough value for SiMe4.", "The rates, and the cross sections away from the peak, aren't checked.", "On 240 measured photoelectron bands up to 20 eV, of 50 small closed-shell molecules with no metal (matched in order), G₀W₀ is off by a mean of 0.24 eV (1.6%) and at most 1.0 eV, which passes the limit of 3% that was set beforehand. On 58 measured first bands of closed shells, many with heavy atoms, G₀W₀ is off by a mean of 0.15 eV (1.3%) and at most 0.5 eV, which passes the limit of 3% that was set beforehand. Radicals' aren't checked.", "On 16 measured polarisabilities (of hydrides, halides, three metallocenes and OsO4), ωB97M-V is off by a mean of 0.31 Å³ (3.6%), which passes the limit of 6% that was set beforehand, as do its trends. It had no case like this one, so this counts as unchecked."], "vertical_ionisation_energy_eV": {"ωB97M-V": 8.5, "PBE0-D3(BJ)": 8.65, "r²SCAN-D4": 8.62, "B2GP-PLYP-D3(BJ)": 8.6, "CCSD(T)": 8.62}, "Hartree–Fock_orbitals_[binding_eV,kinetic_eV,electrons]": [[9.9, 22.7, 1, "moved to the ionisation energy"], [11.8, 32.5, 4], [12.5, 24.7, 2], [12.9, 24.3, 2], [13.3, 25.1, 2], [13.5, 22.6, 1], [13.9, 24.4, 1], [13.9, 35.1, 1], [14.4, 36.1, 2], [14.7, 26.6, 3], [14.8, 29.0, 2], [15.0, 26.6, 2], [15.3, 26.0, 3], [15.4, 24.1, 1], [15.9, 30.8, 1], [16.0, 24.5, 2], [16.4, 37.1, 3], [17.4, 29.0, 1], [17.8, 27.0, 1], [20.4, 40.0, 1], [21.0, 38.0, 1], [25.3, 33.0, 4], [26.5, 29.1, 2], [29.7, 14.8, 2], [30.4, 14.1, 2], [36.8, 70.1, 2], [304.9, 435.9, 6], [559.7, 794.3, 2]], "BEB_cross_section_Å²": {"10 eV": 0.182, "12 eV": 0.443, "15 eV": 1.99, "20 eV": 6.91, "30 eV": 14.0, "50 eV": 19.9, "70 eV": 21.1, "100 eV": 20.5, "200 eV": 16.1, "500 eV": 9.37, "1000 eV": 5.65}, "its_peak": {"eV": 74, "Å²": 21.1}, "BEB_rate_coefficient_for_Maxwellian_electrons_m³_per_s": {"kT = 2 eV": {"value": 3.8e-16, "with_the_methods'_highest_and_lowest_ionisation_energies": [3.6e-16, 3.8e-16]}, "kT = 3 eV": {"value": 3.3e-15, "with_the_methods'_highest_and_lowest_ionisation_energies": [3.2e-15, 3.3e-15]}, "kT = 5 eV": {"value": 2.4e-14, "with_the_methods'_highest_and_lowest_ionisation_energies": [2.4e-14, 2.4e-14]}, "kT = 10 eV": {"value": 1.4e-13, "with_the_methods'_highest_and_lowest_ionisation_energies": [1.4e-13, 1.4e-13]}}, "on_G₀W₀'s_levels": {"G₀W₀_levels_[binding_eV,kinetic_eV,electrons,make-up]": [[9.0, 23.6, 1, "36% Si 3p, 29% Cl 3p"], [11.0, 35.3, 4, "58% C 2p"], [11.8, 25.3, 2, "92% Cl 3p"], [12.1, 25.1, 2, "90% Cl 3p"], [12.4, 27.6, 2, "77% Cl 3p"], [12.7, 24.1, 1, "86% Cl 3p"], [12.9, 26.7, 1, "75% Cl 3p"], [12.9, 39.4, 2, "37% O 2p, 32% Cl 3p"], [13.4, 36.7, 1, "33% C 2p, 31% O 2p"], [13.6, 32.1, 1, "39% C 2p, 26% H 1s"], [13.9, 27.8, 5, "52% C 2p, 31% H 1s"], [14.3, 27.0, 3, "50% C 2p, 28% H 1s"], [14.5, 24.8, 2, "47% C 2p, 27% H 1s"], [14.8, 29.4, 1, "35% C 2p, 21% O 2p"], [14.9, 31.6, 3, "31% O 2p, 21% C 2p"], [15.0, 25.0, 2, "51% C 2p, 20% H 1s"], [16.2, 25.8, 2, "40% Cl 3p"], [18.6, 37.0, 2, "52% O 2p"], [22.4, 33.8, 4, "52% C 2s, 37% H 1s"], [23.3, 29.5, 2, "48% C 2s, 32% H 1s"], [25.1, 15.0, 2, "86% Cl 3s"], [25.7, 14.6, 2, "79% Cl 3s"], [31.0, 69.8, 2, "73% O 2s"], [279.1, 435.5, 6, "99% C 1s", "DFT's"], [523.2, 793.8, 2, "100% O 1s", "DFT's"]], "BEB_cross_section_Å²": {"10 eV": 0.103, "12 eV": 0.521, "15 eV": 2.86, "20 eV": 8.62, "30 eV": 16.5, "50 eV": 22.7, "70 eV": 23.8, "100 eV": 22.9, "200 eV": 17.8, "500 eV": 10.3, "1000 eV": 6.18}, "its_peak": {"eV": 70, "Å²": 23.8}, "BEB_rate_coefficient_for_Maxwellian_electrons_m³_per_s": {"kT = 2 eV": 4.5e-16, "kT = 3 eV": 4.2e-15, "kT = 5 eV": 3e-14, "kT = 10 eV": 1.6e-13}, "agreement": "Its first level, at 8.99 eV, is 6% above ωB97M-V's vertical ionisation energy. Its peak is 13% above that on Hartree–Fock's levels, and its rate at kT = 3 eV is 25% above theirs."}, "in_ωB97M-V": {"dipole_moment_D": 2.05, "mean_polarisability_Å³": 17.5}, "atoms_in_ωB97X-D3(BJ)_Å": "Si 0.000 0.000 0.000; Cl 1.634 -1.150 -0.486; Cl 0.162 1.774 -1.039; C -3.240 -2.609 -1.436; Si -2.268 -1.064 -1.788; C -3.385 0.397 -2.066; C -1.094 -1.300 -3.214; O -1.352 -0.759 -0.414; H -2.570 -3.460 -1.236; H -3.878 -2.871 -2.295; H -3.892 -2.473 -0.558; H -4.022 0.236 -2.950; H -4.043 0.562 -1.198; H -2.798 1.314 -2.230; H -0.489 -0.396 -3.384; H -1.649 -1.515 -4.141; H -0.406 -2.140 -3.026", "run_times": ["ωB97X-D3(BJ) relaxations of a neutral species, with its vibrations, and its single points in four functionals and with spin–orbit coupling, and its ions at that structure, its Hartree–Fock orbitals and its dipole in small fields, in PySCF (17 atoms): 1,663 s on 8 vCPUs (Intel Xeon).", "ωB97X-D3(BJ) single points of a neutral and its cation, with the neutral's Hartree–Fock orbitals and G0W0 levels, in PySCF (17 atoms): 180 s on 8 vCPUs (AMD EPYC)."]}